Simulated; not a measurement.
{"material": "amorphous Mg₀.₆Si₀.₄O₁.₀₂N₀.₂₅ on GaN", "family": "amorphous insulators on GaN and silicon carbide", "design": {"channel": "GaN", "host": "Mg", "guest": "Si", "share": 0.4, "nitrogen": 0.2}, "what": "one cell of amorphous Mg₀.₆Si₀.₄O₁.₀₂N₀.₂₅", "formula": "Mg33N14O56Si22", "method": "Quenched from the melt with the learned potential PET-MAD, which also gave the vibrations, and relaxed with its cell in r²SCAN (our DFT code). The gap with vibrations is from one snapshot, so its difference from the gap at rest is noisy. A gap is at Γ. It passes over one filled level for every 20 anions, and up to as many empty ones that are spread over fewer than ten atoms. The optical permittivity is from r²SCAN in VASP.", "check_against_measurements": {"summary": "Barriers for holes were compared with 18 photoemission values from three groups, mostly of simple oxides on GaN. A change of insulator within one group's values was 0.63 eV off, against 1.03 eV for predicting no change, but among the metal oxides alone it was hardly better than predicting no change. Barriers for electrons failed the same check (1.6 eV off, no better than no change), and oxynitrides, the interface's own dipole and the other properties are unchecked.", "properties": {"barrier for holes": {"bar": "missed, with an error in a change of 0.63 eV, where 0.5 was allowed and predicting no change gives 1.03", "least_change_taken_as_resolved": "0.65 eV"}}, "failed": {"barrier for electrons": "an error in a change of 1.63 eV, against a bar of 0.50 and 1.60 for predicting no change"}}, "known_limit": "Against 12 measured cases on GaN and SiC, ten of this method's conduction edges were within about 0.8 eV, as often high as low. MgO's was about 3 eV too low, and that of an oxide of Al and Ti 1.5 eV too high. So a change in the barrier for electrons between insulators was no better than predicting none.", "caveats": ["By our own rule, a cell is partly crystallised if its cations' strongest Bragg peak is over half a perfect crystal's. Glassy ones have 0.15 to 0.4 of it, and some lie between.", "The hybrid's gaps of these glasses can miss those of real films by about 2 eV either way. Silica's is 9.9 eV against a measured 8.9 (Afanas'ev and Stesmans, 2000), and MgO's barriers on GaN are 2.3 eV for holes and 0.1 for electrons, against a measured 1.2 and 2.8 (Supardan and colleagues, 2019)."], "quench_ps": 13.8, "partly_crystallised": false, "density_g_cm3": 2.713, "optical_permittivity_zz": 2.791, "gap_ev": {"r2scan": 3.275, "hse06": 4.192, "dielectric_dependent_pbe0": 5.873, "dielectric_dependent_pbe0_with_vibrations": 5.617}, "cations": {"Mg": {"anions_around": 4.576, "median_bond_angstrom": 2.04}, "Si": {"anions_around": 4.0, "median_bond_angstrom": 1.657}}, "largest_force_left_ev_angstrom": 0.015, "structure_from_learned_potential": {"lattice_angstrom": [[11.575, 0.0, 0.0], [0.0, 11.575, 0.0], [0.0, 0.0, 11.575]], "sites_fractional": [["Mg", 0.5581, 0.3374, 0.0973], ["N", 0.4769, 0.2403, 0.6573], ["O", 0.1478, 0.0379, 0.8443], ["O", 0.858, 0.1225, 0.4552], ["Si", 0.8119, 0.1926, 0.7805], ["Mg", 0.0474, 0.7399, 0.6914], ["O", 0.7035, 0.797, 0.2482], ["Si", 0.4673, 0.1624, 0.5346], ["Mg", 0.6101, 0.0618, 0.6998], ["Mg", 0.7527, 0.9118, 0.903], ["Si", 0.701, 0.8054, 0.6158], ["O", 0.8999, 0.4759, 0.9797], ["O", 0.3136, 0.6957, 0.4046], ["O", 0.2323, 0.2678, 0.2607], ["Si", 0.2532, 0.8058, 0.3443], ["Mg", 0.4177, 0.1855, 0.2967], ["Mg", 0.7396, 0.6324, 0.2904], ["O", 0.1844, 0.5281, 0.5858], ["Mg", 0.5956, 0.0333, 0.1266], ["Si", 0.27, 0.5653, 0.6911], ["N", 0.8244, 0.2522, 0.9146], ["Si", 0.9921, 0.5682, 0.2662], ["O", 0.0504, 0.3742, 0.8052], ["O", 0.5266, 0.8173, 0.3998], ["O", 0.9776, 0.1037, 0.185], ["Si", 0.8225, 0.4942, 0.0969], ["O", 0.7083, 0.4156, 0.0735], ["Si", 0.9857, 0.7708, 0.4077], ["O", 0.0747, 0.6195, 0.1597], ["O", 0.0665, 0.5127, 0.3713], ["Si", 0.8296, 0.676, 0.8214], ["O", 0.6423, 0.5171, 0.3608], ["O", 0.7355, 0.7984, 0.4767], ["Mg", 0.31, 0.2836, 0.7093], ["O", 0.8298, 0.7684, 0.9247], ["O", 0.9755, 0.3685, 0.5826], ["O", 0.7627, 0.3292, 0.4174], ["O", 0.1833, 0.6449, 0.777], ["O", 0.6007, 0.844, 0.8501], ["Mg", 0.7381, 0.4193, 0.9016], ["Si", 0.4919, 0.9183, 0.8949], ["O", 0.3736, 0.6552, 0.6531], ["N", 0.3029, 0.1876, 0.8636], ["Si", 0.9181, 0.0116, 0.093], ["Mg", 0.8502, 0.2629, 0.5445], ["Mg", 0.8058, 0.9706, 0.4961], ["Si", 0.0544, 0.932, 0.8768], ["Mg", 0.5077, 0.3969, 0.3993], ["Mg", 0.1363, 0.1694, 0.1611], ["Si", 0.7135, 0.4516, 0.4637], ["O", 0.9382, 0.9024, 0.4215], ["O", 0.3188, 0.4074, 0.406], ["Si", 0.3227, 0.3844, 0.2587], ["Si", 0.5955, 0.3289, 0.6679], ["O", 0.9087, 0.466, 0.2088], ["O", 0.7941, 0.737, 0.6932], ["Mg", 0.2074, 0.2657, 0.4379], ["O", 0.1149, 0.7957, 0.3506], ["N", 0.9128, 0.6831, 0.3125], ["Mg", 0.7056, 0.1679, 0.3889], ["Mg", 0.4695, 0.204, 0.9104], ["O", 0.4906, 0.0413, 0.8237], ["N", 0.2826, 0.5041, 0.1912], ["O", 0.2688, 0.6548, 0.0309], ["O", 0.5479, 0.2153, 0.4291], ["Mg", 0.254, 0.744, 0.8946], ["Mg", 0.4695, 0.9738, 0.4021], ["O", 0.4902, 0.9334, 0.0322], ["Mg", 0.2257, 0.5498, 0.4205], ["Mg", 0.4485, 0.7125, 0.5114], ["N", 0.7736, 0.03, 0.0647], ["O", 0.1216, 0.232, 0.9998], ["O", 0.008, 0.7079, 0.5321], ["O", 0.9456, 0.1843, 0.7133], ["Si", 0.4512, 0.4616, 0.8523], ["O", 0.1425, 0.4711, 0.9978], ["Si", 0.7334, 0.148, 0.9784], ["O", 0.0161, 0.9035, 0.7451], ["Mg", 0.8477, 0.7671, 0.1466], ["Mg", 0.4894, 0.7194, 0.7722], ["N", 0.4307, 0.3899, 0.9776], ["Si", 0.2057, 0.1232, 0.9523], ["Si", 0.6579, 0.8511, 0.3653], ["O", 0.775, 0.6211, 0.1228], ["O", 0.5765, 0.3988, 0.7961], ["Mg", 0.2553, 0.3548, 0.9376], ["O", 0.809, 0.5331, 0.5266], ["Mg", 0.0814, 0.0627, 0.6803], ["Mg", 0.9867, 0.5331, 0.5265], ["O", 0.2301, 0.0055, 0.623], ["Mg", 0.1355, 0.8689, 0.1145], ["N", 0.7211, 0.2434, 0.6776], ["Mg", 0.0594, 0.5366, 0.8656], ["O", 0.5869, 0.7233, 0.6282], ["O", 0.4692, 0.0381, 0.2443], ["O", 0.2965, 0.9224, 0.4207], ["O", 0.958, 0.6358, 0.787], ["Mg", 0.9787, 0.0531, 0.3563], ["O", 0.118, 0.8305, 0.9453], ["O", 0.5072, 0.0303, 0.5626], ["Mg", 0.3615, 0.963, 0.1381], ["O", 0.7154, 0.9412, 0.6394], ["O", 0.7445, 0.0729, 0.8334], ["O", 0.4741, 0.5977, 0.8874], ["N", 0.6014, 0.1812, 0.0216], ["Si", 0.1879, 0.5602, 0.0986], ["O", 0.7401, 0.5675, 0.8167], ["O", 0.1246, 0.0927, 0.4329], ["N", 0.2206, 0.0389, 0.071], ["Mg", 0.4071, 0.5523, 0.0553], ["O", 0.6748, 0.9913, 0.3735], ["O", 0.277, 0.8368, 0.2109], ["Mg", 0.3242, 0.0233, 0.7667], ["O", 0.1546, 0.2401, 0.6394], ["Si", 0.0394, 0.3051, 0.6868], ["O", 0.962, 0.8877, 0.1426], ["N", 0.3282, 0.4494, 0.7671], ["Mg", 0.9849, 0.3275, 0.9598], ["O", 0.9633, 0.0057, 0.9547], ["Si", 0.2435, 0.0389, 0.4871], ["Mg", 0.6931, 0.5707, 0.6535], ["N", 0.4594, 0.3412, 0.2385], ["O", 0.3753, 0.854, 0.8398], ["N", 0.339, 0.1478, 0.4635], ["N", 0.6048, 0.4345, 0.5659]]}, "structure_after_r2scan": {"lattice_angstrom": [[11.56, -0.165, -0.016], [-0.165, 11.728, 0.04], [-0.016, 0.04, 11.344]], "sites_fractional": [["Mg", 0.558, 0.3364, 0.0989], ["N", 0.4841, 0.2358, 0.663], ["O", 0.1454, 0.0389, 0.8454], ["O", 0.8541, 0.1233, 0.4507], ["Si", 0.8158, 0.1971, 0.7807], ["Mg", 0.051, 0.7417, 0.6928], ["O", 0.6991, 0.7921, 0.2385], ["Si", 0.4708, 0.1595, 0.5378], ["Mg", 0.6078, 0.0485, 0.7047], ["Mg", 0.7575, 0.9182, 0.8956], ["Si", 0.7007, 0.8028, 0.6137], ["O", 0.9025, 0.4756, 0.9766], ["O", 0.3036, 0.7013, 0.4082], ["O", 0.2285, 0.2688, 0.2674], ["Si", 0.2512, 0.8103, 0.343], ["Mg", 0.4161, 0.1859, 0.2989], ["Mg", 0.7451, 0.6347, 0.2875], ["O", 0.1807, 0.5273, 0.5862], ["Mg", 0.5947, 0.0324, 0.1287], ["Si", 0.2678, 0.5636, 0.6932], ["N", 0.8296, 0.2503, 0.919], ["Si", 0.9927, 0.5745, 0.2648], ["O", 0.0514, 0.3756, 0.8032], ["O", 0.5227, 0.815, 0.3943], ["O", 0.9762, 0.102, 0.185], ["Si", 0.8235, 0.4926, 0.0953], ["O", 0.7118, 0.4092, 0.0732], ["Si", 0.9852, 0.7753, 0.4061], ["O", 0.079, 0.6223, 0.1564], ["O", 0.0674, 0.5185, 0.3694], ["Si", 0.828, 0.6789, 0.8247], ["O", 0.6471, 0.5188, 0.3581], ["O", 0.7323, 0.7968, 0.4712], ["Mg", 0.3155, 0.2833, 0.7081], ["O", 0.8228, 0.7719, 0.9296], ["O", 0.9828, 0.3662, 0.5744], ["O", 0.7631, 0.3317, 0.4118], ["O", 0.1823, 0.6408, 0.7808], ["O", 0.6005, 0.8513, 0.8454], ["Mg", 0.74, 0.4155, 0.8978], ["Si", 0.4901, 0.9164, 0.8965], ["O", 0.3714, 0.655, 0.6542], ["N", 0.3029, 0.1884, 0.8635], ["Si", 0.914, 0.0106, 0.0928], ["Mg", 0.8523, 0.2654, 0.5384], ["Mg", 0.801, 0.9714, 0.4909], ["Si", 0.0534, 0.9314, 0.8781], ["Mg", 0.5085, 0.3982, 0.4043], ["Mg", 0.1366, 0.1678, 0.1652], ["Si", 0.7175, 0.4517, 0.4612], ["O", 0.9355, 0.9027, 0.4256], ["O", 0.3203, 0.4073, 0.4146], ["Si", 0.322, 0.3834, 0.2647], ["Si", 0.6007, 0.3292, 0.6691], ["O", 0.9084, 0.4705, 0.21], ["O", 0.7944, 0.7389, 0.6937], ["Mg", 0.2077, 0.2651, 0.4483], ["O", 0.1114, 0.8117, 0.3415], ["N", 0.9148, 0.6855, 0.3106], ["Mg", 0.7066, 0.1716, 0.379], ["Mg", 0.4707, 0.2052, 0.9075], ["O", 0.4857, 0.0396, 0.8275], ["N", 0.282, 0.5037, 0.2002], ["O", 0.2744, 0.6467, 0.0295], ["O", 0.5519, 0.2104, 0.4296], ["Mg", 0.2493, 0.7441, 0.9], ["Mg", 0.4766, 0.9727, 0.3999], ["O", 0.4905, 0.9286, 0.0363], ["Mg", 0.2276, 0.548, 0.4162], ["Mg", 0.444, 0.7128, 0.51], ["N", 0.7705, 0.0302, 0.0641], ["O", 0.1216, 0.2309, 0.0003], ["O", 0.0141, 0.7111, 0.5307], ["O", 0.9488, 0.1847, 0.7118], ["Si", 0.4538, 0.4614, 0.8532], ["O", 0.1404, 0.4653, 0.0027], ["Si", 0.7331, 0.1492, 0.9804], ["O", 0.0155, 0.9016, 0.744], ["Mg", 0.8351, 0.7683, 0.1201], ["Mg", 0.488, 0.7185, 0.7744], ["N", 0.4304, 0.3891, 0.9801], ["Si", 0.2048, 0.1249, 0.9542], ["Si", 0.6549, 0.8465, 0.3568], ["O", 0.7744, 0.6164, 0.1164], ["O", 0.5786, 0.3989, 0.798], ["Mg", 0.2551, 0.3551, 0.9362], ["O", 0.8143, 0.5304, 0.5293], ["Mg", 0.0793, 0.0616, 0.6761], ["Mg", 0.9941, 0.5343, 0.5271], ["O", 0.2285, 0.0017, 0.6253], ["Mg", 0.1265, 0.8663, 0.126], ["N", 0.7317, 0.2593, 0.6797], ["Mg", 0.0529, 0.5359, 0.8707], ["O", 0.586, 0.7201, 0.6271], ["O", 0.4664, 0.0427, 0.2439], ["O", 0.2983, 0.9265, 0.4182], ["O", 0.9583, 0.6448, 0.7965], ["Mg", 0.9779, 0.052, 0.3574], ["O", 0.1157, 0.8321, 0.9498], ["O", 0.5071, 0.0279, 0.564], ["Mg", 0.359, 0.9651, 0.1366], ["O", 0.7148, 0.9374, 0.6377], ["O", 0.7415, 0.0775, 0.8279], ["O", 0.4816, 0.5948, 0.8882], ["N", 0.6013, 0.1814, 0.0234], ["Si", 0.1904, 0.5566, 0.1017], ["O", 0.741, 0.5683, 0.8192], ["O", 0.1244, 0.0887, 0.4361], ["N", 0.2181, 0.0408, 0.0749], ["Mg", 0.4104, 0.5487, 0.0602], ["O", 0.6718, 0.9862, 0.3634], ["O", 0.2793, 0.8344, 0.2066], ["Mg", 0.3201, 0.0247, 0.7711], ["O", 0.1575, 0.2416, 0.6369], ["Si", 0.0429, 0.3053, 0.6836], ["O", 0.953, 0.8879, 0.1434], ["N", 0.3296, 0.4487, 0.766], ["Mg", 0.99, 0.3295, 0.965], ["O", 0.9567, 0.0008, 0.9508], ["Si", 0.245, 0.0382, 0.488], ["Mg", 0.6928, 0.5694, 0.6525], ["N", 0.4576, 0.3421, 0.2422], ["O", 0.3741, 0.8487, 0.8424], ["N", 0.3396, 0.1495, 0.4692], ["N", 0.6065, 0.4326, 0.5635]]}, "run_times": ["r²SCAN and HSE06 on the channel's crystal in our DFT code (4 atoms): 11 s on 16 vCPUs (Intel Xeon).", "melt, quench and vibrations of the glass with PET-MAD, 6 runs (125 atoms): 2,626 to 3,524 s each on 4 vCPUs (AMD EPYC).", "r²SCAN relaxation of the glass in our DFT code, 6 runs (125 atoms): 134 to 455 s each on 16 vCPUs (AMD EPYC, Intel Xeon).", "levels of the glass in our DFT code, once with HSE06 and twice with dielectric-dependent PBE0, 6 runs (125 atoms): 234 to 472 s each on 16 vCPUs (AMD EPYC, Intel Xeon).", "melt and quench of the insulator on the channel with PET-MAD, 10 runs (312 atoms): 884 to 1,759 s each on 16 vCPUs (AMD EPYC, Intel Xeon).", "r²SCAN relaxation of the stack in our DFT code, 10 runs (402 atoms): 502 to 1,183 s each on 16 vCPUs (AMD EPYC, Intel Xeon)."]}